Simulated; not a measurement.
{"formula": "TiV2Se4", "space_group": "Fdd2", "property": "altermagnetism and spin splitting", "method": {"name": "r²SCAN", "program": "dft", "known_error": "Its classing of a given order agreed with a second analysis for all 137 antiferromagnets in our tests, and r²SCAN overstated the largest splitting by 40% in the one metal that we set against photoemission (Yang et al., arXiv:2405.12575)."}, "notes": ["In the calculated order, spins are opposed in all of the V–V pairs at 3.75 Å and in none at 4.61 Å. The real crystal's pattern can be another.", "The remaining notes are on the crystal's structure and ground state.", "r²SCAN can choose the wrong magnetic order, or give one to a crystal that really has none."], "caution": "Some of these results are doubtful; see the notes after them.", "structure": {"cell": {"a": 11.91, "b": 12.646, "c": 7.482}, "sites": [["Ti", "8a", 0, 0, 0], ["V", "16b", 0.0033, 0.2429, 0.7854], ["Se", "16b", 0.1218, 0.3297, 0.0312], ["Se", "16b", 0.1235, 0.0843, 0.2813]], "relaxed_in": "r²SCAN", "starting_structure": "a calculated one from the Alexandria database"}, "values": {"is_altermagnet": true, "largest_spin_moment_within_a_sphere_μB": 2.18, "wave_type": "d", "mean_splitting_in_the_top_1_eV_of_filled_states_eV": 0.041, "mean_splitting_in_the_bottom_1_eV_of_empty_states_eV": 0.045, "largest_splitting_in_those_filled_states_eV": 0.229, "is_clearly_below_other_sorts_of_order": false, "best_other_order_less_best_altermagnet_meV_per_magnetic_atom": -1.9}, "ground_state": {"method": "r²SCAN", "program": "dft", "energy_above_hull_meV_per_atom": 21, "magnetic_order": "antiferromagnetic"}, "notes_on_the_results": {"notes": ["These values belong to the calculated collinear order, which may well not be the real one, and another order would have others. With no atom moved, an order that alternates from cell to cell lies 1.9 meV per V lower than the order that the search found.", "It is an altermagnet, of d-wave type. No translation or inversion takes one spin's atoms to the other's, but a twofold rotation does. So the two spins' bands are split, with a sign that changes across two surfaces through Γ. Of the orders that were searched, the best that isn't an altermagnet lies within 1 meV per V of it, which is too close to rank. That compares the best order of each sort on the structure and k-points of the search's rougher runs, and so leaves out what each gains by relaxing. An order that alternates from cell to cell is no altermagnet. For each of the 4 distinct ways to double the cell, the one that is most like this order was also run, with no atom moved from this order's own relaxed structure. The lowest of those, which alternates across the (010) planes, lies 1.9 meV per V lower. The energy that is given for the best other order counts the lowest of the doubled cells too.", "The splittings leave out spin–orbit coupling, and are between each band and the same band of the other spin at its k-point. A mean splitting is over a mesh of 251 k-points that is skewed to keep off the planes where symmetry allows no splitting. The largest splitting found in the top 1 eV of the filled states is 0.23 eV, between −0.90 and −0.67 eV from the valence top, at a point near k = (0.33, 0, 0.5). Bands are paired in order of energy, which understates a splitting where they cross. Here k is in the reciprocal axes of the conventional cell.", "The remaining notes are on the crystal's structure and ground state.", "The crystal's relaxation began in space group Cc with 14 atoms in the primitive cell, and ended within 0.03 Å of the higher symmetry of space group Fdd2.", "Without a U, the gap in r²SCAN of a compound with moments on an open d shell can be several times too narrow."]}, "run_times": {"this_property": ["r²SCAN single point with band energies (14 atoms, 189 k-points, bands at 125 k-points, spin-polarised): 94 s on 16 vCPUs (Intel Xeon).", "r²SCAN single point (14 atoms, 4×4×4 k-mesh, spin-polarised): 75 s on 4 vCPUs (Intel Xeon).", "r²SCAN single point, 4 runs (28 atoms, 32 k-points, spin-polarised): 33 to 71 s each on 16 vCPUs (Intel Xeon), summing to 2.9 min.", "Together these used 76 vCPU-minutes."]}}